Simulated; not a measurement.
{"formula": "V3AsO9", "space_group": "Cc", "property": "effective masses", "method": {"name": "r²SCAN without spin–orbit coupling or phonons, as the bare bands' conductivity masses, averaged over each edge's carriers at 300 K", "program": "The DFT code and BoltzTraP2 26.3.1", "known_error": "We have no test on bands as narrow as its holes', whose masses depend strongly on the functional, and whose real carriers often hop as small polarons, while in our tests the electrons' masses of 12 semiconductors were 8% off HSE06's."}, "notes": ["A carrier's mass is the harmonic mean over directions.", "The distance to the next band is the least at one k-point, among the states within 0.1 eV of the edge.", "Coordinates of k are in the reciprocal axes of the conventional cell.", "The remaining notes are on the crystal's structure and ground state.", "In our tests on thirteen oxides of pentavalent V, the gap in r²SCAN was from 13% narrower than the measured one to 30% wider, and more often wider."], "values": {"electron_mass_mₑ": 2.4, "electron_masses_by_direction_mₑ": {"along [10−1]": 1.8, "along b": 2.6, "at 22° from [101]": 3.5}, "electron_density_of_states_mass_mₑ": 2.3, "effective_density_of_conduction_states_at_300_K_per_cm3": 8.9e+19, "conduction_bottom_at": "zone-boundary point k = (1, 0, 0)", "distance_to_the_next_conduction_band_eV": 0.16, "hole_mass_mₑ": 3.8, "hole_masses_by_direction_mₑ": {"at 2° from c": 2.0, "along b": 3.9, "at 2° from the normal to the bc plane": 32}, "hole_density_of_states_mass_mₑ": 6.3, "effective_density_of_valence_states_at_300_K_per_cm3": 4e+20, "valence_top_at": "near k = (0.66, 0, −0.07)", "distance_to_the_next_valence_band_eV": 0.08}, "structure": {"cell": {"a": 14.827, "b": 7.37, "c": 10.462, "beta": 124.42}, "sites": [["V", "4a", 0, 0.0441, 0], ["V", "4a", 0.075, 0.4534, 0.9182], ["V", "4a", 0.365, 0.1642, 0.5755], ["As", "4a", 0.2106, 0.2474, 0.7049], ["O", "4a", 0.0429, 0.2301, 0.9417], ["O", "4a", 0.1142, 0.0678, 0.6536], ["O", "4a", 0.1077, 0.4102, 0.5754], ["O", "4a", 0.1779, 0.4449, 0.9091], ["O", "4a", 0.2447, 0.183, 0.5711], ["O", "4a", 0.3375, 0.045, 0.4313], ["O", "4a", 0.4296, 0.411, 0.8568], ["O", "4a", 0.4184, 0.3726, 0.5616], ["O", "4a", 0.4647, 0.0468, 0.7438]], "relaxed_in": "r²SCAN", "starting_structure": "a calculated one from the Alexandria database"}, "ground_state": {"method": "r²SCAN", "program": "dft", "energy_above_hull_meV_per_atom": 29, "magnetic_order": "none"}, "notes_on_the_results": {"notes": ["The valence band comes within 0.02 eV of its top at the zone-boundary point k = (1, 0, 0) too."]}, "run_times": {"this_property": ["r²SCAN single point with band energies, 5 runs (26 atoms, 24 k-points): from 14 s (bands at 37 k-points) to 96 s (bands at 320 k-points) on 16 vCPUs (AMD EPYC), summing to 5.4 min.", "r²SCAN single point with band energies (26 atoms, 24 k-points, bands at 1 k-point): 17 s on 4 vCPUs (AMD EPYC).", "BoltzTraP2, band interpolation and Boltzmann transport (26 atoms, 5 bands, 511 irreducible k-points): 4 s on 4 vCPUs (Intel Xeon).", "Together these used 88 vCPU-minutes."]}}